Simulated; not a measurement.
{"formula": "Ba3Sn2O7", "space_group": "I4/mmm", "property": "point defect", "of": {"defect": "Ba on Sn's site"}, "method": {"name": "HSE06 supercell at one k-point, with the atoms held where r²SCAN left them after a search in PBEsol, and corrected for its size", "program": "VASP 6.6.1, with our DFT code for the band gap and the permittivities, and pydefect 0.10.1 for the correction", "known_error": "This sort of defect wasn't checked systematically, but donors' levels deeper than 0.1 eV were 0.3 eV from measured ones on average, and anion vacancies' 0.5 eV; it binds localised holes less deeply than our study in r²SCAN, by up to 2 eV in the widest gaps."}, "notes": ["Charges from +2 to −2 were calculated, in a supercell of 108 atoms whose images lie 12.4 Å apart. There, at one mean-value k-point, away from Γ, VASP relaxed 23 defect structures with PBEsol, and then, with r²SCAN, the best at each charge that the defect held. A relaxation stops, often at its first step in the second functional, once it is predicted to gain under 4 meV more in the first or 8 meV in the second, and that gain is counted. One that runs out of steps may have up to 50 meV left. The size correction (after Kumagai and Oba) uses a static permittivity of 14.0 to 18.8 by axis.", "VASP then ran HSE06 on six of the defect's structures and on the perfect cell, with the atoms held. Those are the states that were stable in r²SCAN or might become so, and the hybrid hasn't tested any other charge. The valence-band top is the perfect cell's highest level, moved by r²SCAN's step from its k-point to the true top, and the gap of 3.5 eV is HSE06's by our DFT code. These values leave out spin–orbit coupling, which hardly changes the ground state's gap.", "This Ba has no valence electron left to give once the defect's charge is −2, so at +2 the further holes are on the host's atoms. Only the nearest neighbours are listed, so longer bonds may be left out.", "The remaining notes are on the crystal's structure and ground state.", "The gap in r²SCAN is typically 20 to 30% too narrow, by our tests."], "caution": "Some of these results are doubtful; see the notes after them.", "structure": {"cell": {"a": 4.148, "c": 21.564}, "sites": [["Ba", "2a", 0, 0, 0], ["Ba", "4e", 0, 0, 0.1853], ["Sn", "4e", 0, 0, 0.4038], ["O", "2b", 0, 0, 0.5], ["O", "4e", 0, 0, 0.3084], ["O", "8g", 0, 0.5, 0.0952]], "relaxed_in": "r²SCAN", "starting_structure": "a calculated one from the Open Quantum Materials Database"}, "values": {"host_band_gap_eV": 3.54, "stable_charges": [2, 1, -1, -2], "further_charges_may_be_stable": true, "transition_levels": [{"charges": "+2/+1", "above_valence_band_eV": 1.12, "below_conduction_band_eV": 2.42}, {"charges": "+1/-1", "above_valence_band_eV": 1.29, "below_conduction_band_eV": 2.25}, {"charges": "-1/-2", "above_valence_band_eV": 1.68, "below_conduction_band_eV": 1.86}]}, "ground_state": {"method": "r²SCAN", "program": "our DFT code", "energy_above_hull_meV_per_atom": 0, "magnetic_order": "none"}, "notes_on_the_results": {"notes": ["As the Fermi level rises through the gap, the defect's charge goes from +2 to +1, then −1, then −2. (+2/+1) lies 1.12 eV above the valence-band top and 2.42 eV below the conduction-band bottom. (+1/−1) lies 1.29 eV above the valence-band top and 2.25 eV below the conduction-band bottom. It takes more than one electron at once, but there the charge 0 lies 0.10 eV higher, so near that a negative U isn't shown. (−1/−2) lies 1.68 eV above the valence-band top and 1.86 eV below the conduction-band bottom.", "Counting from the valence-band top, the study from r²SCAN's energies, in the same gap, has (+2/+1) at 0.91 eV; (+1/−1) unsettled at 1.27 eV; (−1/−2) at 1.93 eV. That study's energy at a charge of −1 isn't plain r²SCAN's, whose self-interaction tends to spread a carrier. The trapped hole's energy is taken from its orbital, as calculated in the same structure without that carrier.", "At a charge of −2, it has 6 O at 2.35 to 2.53 Å, where Sn had 6 O at 2.07 Å, and lies 0.3 Å off the site, and one O atom has moved 0.9 Å away from the defect's site. At a charge of −1, with one unpaired electron and 71% of the atoms' spin on one O, it has 6 O at 2.34 to 2.40 Å, where Sn had 6 O at 2.07 Å. At a charge of +1, with one unpaired electron and 74% of the atoms' spin on one O, it has 6 O at 2.37 to 2.67 Å, where Sn had 6 O at 2.07 Å, and lies 0.6 Å off the site, and one O atom has moved 1.8 Å away from the defect's site, and two O have formed a bond of 1.52 Å. At a charge of +2, it has 6 O at 2.38 to 2.64 Å, where Sn had 6 O at 2.07 Å, and lies 0.7 Å off the site, and one O atom has moved 1.8 Å away from the defect's site, and two O have formed a bond of 1.52 Å.", "At a charge of +1, HSE06 leaves a force of 0.8 eV/Å, net of any in the perfect cell, on an atom, so that state might gain up to some tenths of an eV by relaxing. With self-interaction taken out, the study in r²SCAN traps a hole 1.93 eV from the valence-band top, at a charge of −1. Methods can differ by half an eV or more on such a carrier, even on one structure.", "HSE06 often makes so wide a gap too narrow, by a few tenths of an eV or, in the widest, by over 2 eV, so levels may lie further from one edge or both than is given, and one just inside the true gap may be missed."]}, "run_times": {"this_property": ["Our DFT code, r²SCAN single point (12 atoms, 64 k-points): 6 s on 4 vCPUs (Intel Xeon 6975P-C).", "Our DFT code, HSE06 single point with band energies (12 atoms, 64 k-points, bands at 1 k-point): 16 min on 16 vCPUs (Intel Xeon).", "Our DFT code, r²SCAN single point with band energies (12 atoms, 147 k-points, bands at 4 k-points): 6 s on 4 vCPUs (AMD EPYC).", "Our DFT code, r²SCAN DFPT Γ-point phonons, permittivity and Born charges with their ground state (12 atoms, 100 k-points, further k-points of its own for the field's response): 27 s on 16 vCPUs (AMD EPYC).", "pydefect, finite-size charge corrections, 36 runs: 1 to 6 s each on 4 vCPUs, summing to 97 s.", "Its runs, timed or not, include those on the perfect crystal, and the semilocal search for the defect's structures."]}}